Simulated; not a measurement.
{"formula": "La2Ni3PdGa2", "space_group": "P3m1", "property": "orbital make-up of the electronic states", "method": {"name": "r²SCAN, with Löwdin's projections of the states", "program": "our DFT code", "known_error": "In our tests on 61 crystals, our DFT code and VASP agreed within 0.05 eV on a centre and 1 point on a share nine times in ten, but another choice of orbitals often changes a share by 10 to 60% of itself, and typically moves a centre by 0.1 eV, or by 0.3 for an early metal's d and 0.7 for a metal's p."}, "notes": ["Our DFT code projects the states on free atoms' orbitals, made orthogonal by Löwdin's method, and our own script averages over energy, so counts and shares are approximate.", "A shell's centre is the mean energy of the middle 80% of its filled states, over all its element's atoms, and its marks are the means around their 10% and 90% points. Its count includes its share of the bonds, so a formally empty shell has one too.", "Energies are from the Fermi level, and states are counted down to −12 eV, or −17 for La 5d, Ga 4s and Ga 4p. A shell may have gaps between its marks, so its centre is a mean and needn't be a level. Weight in a distant band can pull a mark far out, and the centre too.", "Densities of states are of both spins, and are converged to about 5%, except beside narrow peaks and in dips. Those at the Fermi level are averaged over about 0.1 eV, so beside a steep edge they take in its tail.", "The rest of the states lies in shells that aren't named, such as most elements' outer s, or in no orbital, as between the atoms. Most metals' empty p shells aren't projected on, so their neighbours' counts and shares take in part of that weight.", "The d shell of La is wide enough to take in part of the neighbours' states, so its weight in the filled states and at the Fermi level can be too high.", "The f shell of La is empty in the free atom, so its count is mixed in from other states, and its weight in the filled states and at the Fermi level depends much on the projection."], "values": {"filled_shells": {"La 5d": {"electrons_per_atom": 2.1, "centre_eV": -2.47, "lower_mark_eV": -6.1, "upper_mark_eV": -0.4}, "La 4f": {"electrons_per_atom": 0.2, "centre_eV": -1.88, "lower_mark_eV": -4.1, "upper_mark_eV": -0.3}, "Ni 3d": {"electrons_per_atom": 8.9, "centre_eV": -1.88, "lower_mark_eV": -3.2, "upper_mark_eV": -1.0}, "Pd 4d": {"electrons_per_atom": 9.2, "centre_eV": -3.67, "lower_mark_eV": -4.8, "upper_mark_eV": -1.9}, "Ga 4s": {"electrons_per_atom": 1.2, "centre_eV": -7.12, "lower_mark_eV": -8.2, "upper_mark_eV": -3.0}, "Ga 4p": {"electrons_per_atom": 2.4, "centre_eV": -2.87, "lower_mark_eV": -5.0, "upper_mark_eV": -0.6}}, "states_at_the_fermi_level_per_eV_per_atom": 0.64, "mean_states_per_eV_per_atom_in_ranges_from_the_fermi_level": {"−1.5 to 0 eV": 1.1, "−0.3 to 0 eV": 0.53, "0 to 0.3 eV": 0.75, "0 to 1.5 eV": 0.64}, "shares_at_the_fermi_level_percent": {"Ni 3d": 29, "La 5d": 26, "Ga 4p": 24, "La 4f": 4, "Pd 4d": 3, "Ga 4s": 1, "the rest": 14}, "states_at_the_fermi_level_per_eV_per_atom_of_its_element": {"La 5d": 0.65, "La 4f": 0.092, "Ni 3d": 0.48, "Pd 4d": 0.17, "Ga 4s": 0.038, "Ga 4p": 0.6}}, "structure": {"cell": {"a": 4.237, "c": 9.719}, "sites": [["La", "1a", 0, 0, 0], ["La", "1b", "1/3", "2/3", 0.4895], ["Ni", "1a", 0, 0, 0.2817], ["Ni", "1a", 0, 0, 0.6917], ["Ni", "1b", "1/3", "2/3", 0.203], ["Pd", "1b", "1/3", "2/3", 0.8052], ["Ga", "1c", "2/3", "1/3", 0.2438], ["Ga", "1c", "2/3", "1/3", 0.7278]], "relaxed_in": "r²SCAN", "starting_structure": "a calculated one from the Open Quantum Materials Database"}, "ground_state": {"method": "r²SCAN", "program": "our DFT code", "energy_above_hull_meV_per_atom": 39, "magnetic_order": "none"}, "notes_on_the_results": {"notes": ["Within 1.5 eV of the Fermi level the density of states, per eV and atom and averaged over about 0.1 eV, is highest (2.70) at −1.40 eV. It stays above half of that from −2.53 to −1.07 eV, which reaches beyond those 1.5 eV. Within 1.5 eV of the Fermi level it is lowest (0.26) at +1.30 eV."]}, "run_times": {"this_property": ["Our DFT code, r²SCAN single point with density of states (8 atoms, 400 k-points, 2,268-point k-mesh for the density of states): 32 s on 16 vCPUs (AMD EPYC)."]}}